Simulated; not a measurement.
{"fragment": "BH3", "formula": "BH3", "covered_by": "Cl*, 7 in the cell, or 7.0 a nm²", "face": "Rh(111)", "about": "Part of a network of reactions for the thermal atomic layer deposition of Rh on itself. The slab was cut from the crystal at rev-vdW-DF2's lattice (a = 3.811 Å), and is 6.6 Å thick, with its lowest 50% of atoms held. In rev-vdW-DF2's tests of this slab with Cl, CO and an adatom, a finer k-mesh than the energies' moved an energy of adsorption by up to 0.01 eV (0.6%), a wider cell (where the site was the same) by 0.04 eV (2.1%), and more held layers by 0.06 eV (3.0%), where the percentages are of those energies' mean size. The clean slab has no moment in rev-vdW-DF2, but r²SCAN+rVV10 has a magnetic state that is 3 meV an atom lower, which isn't used.", "method": "Plane-wave PAW DFT in our DFT code. rev-vdW-DF2 made the structures and vibrations, from starts that learned potentials proposed, and r²SCAN+rVV10, optB88-vdW and RPBE are single points on those structures. optB88-vdW is close kin to rev-vdW-DF2, so their agreement shows little. RPBE has no dispersion, so it binds large fragments too weakly, to the slab and to each other. A star marks what is adsorbed. Energies are electronic, with no zero-point energy unless they say so. PET-MAD ran with D3 dispersion. The slab is Rh64, with its lowest 32 atoms held, in a cell of 1.01 nm² by 22.5 Å, with a dipole correction. Its k-mesh is 2×2 shifted for structures and 3×3 shifted for energies, which are extrapolated from a Gaussian smearing of 0.2 eV. Each energy had a search for lower electronic states. rev-vdW-DF2's also tested for a magnet, and the other methods have spin only where it found one. In a bond or a structure the slab's atoms are marked (s) and the layer's (l), and z is from the slab's highest atom under the layer alone. Atoms count as bonded within 1.22 times the sum of their covalent radii plus 0.1 Å, and hollows of different stacking aren't told apart. Wavenumbers are with the slab held still, so by the reduced mass the stretch of a bond to one of its atoms is too low, by up to about half where that atom is much the lighter. The layer is held still too, so the stretch of a heavy atom's bond to one of its light atoms can be several times too low. The layer's copies are spectators, and whatever the equation names is added to them. Every structure has that same count, which stay whole on the slab but are arranged anew, and its energy is taken against the layer alone, as its own search arranged it, which needn't be the lowest way. What is added can squeeze the spectators into the rest of a small cell, which can cost more than on a wide face at this coverage. Only a metal atom that is added, bare or in a complex, may bond to spectators, and not if one of its ligands is their like. Any other bond to one counts as another species, and so as another step. Whether such a layer would form, or last at a process's temperature, isn't tested here.", "the_layer_alone_in_rev-vdW-DF2": {"copies_by_their_bonds": {"Cl to 2 Rh": 5, "Cl to 3 Rh": 2}}, "known_errors": ["Against 9 binding energies of H, O and small molecules on Ru, Rh and Ir, derived from measurements, the mean absolute error was 0.33 eV (29% of the mean size) in rev-vdW-DF2, 0.49 (43%) in r²SCAN+rVV10, 0.33 (29%) in optB88-vdW and 0.29 (25%) in RPBE. In rev-vdW-DF2, all of them were too strong. RPBE's error is mostly that of NH₃ and two alkanes, which it binds too weakly or not at all. In rev-vdW-DF2, 7 differences between them of over 0.2 eV (0.61 on average) were 25% off, and 100% had the right sign. So rev-vdW-DF2 missed our pass mark (0.2 eV and 25%, with differences under 50% off and 85% right in sign). Trends between faces are barely tested. No measured case had a halogen, a precursor or a large ligand, or was on Mo or a compound.", "That check is of clean faces. Among spectators only two values were checked, water's binding among O on Ru and CO's barrier to burning among O on Rh (with 0.44 of a layer, against the measured 0.5), and the mean absolute error was 0.18 eV (20% of the mean size) in rev-vdW-DF2, 0.33 (37%) in r²SCAN+rVV10, 0.18 (21%) in optB88-vdW and 0.27 (30%) in RPBE. These are too few for a pass.", "A lower arrangement may exist. A fragment that is no step's reactant has seldom had such a start.", "Of 161 random states and tops on covered faces, a search twice as long from another seed found one lower by over 0.1 eV for 29 (18%), by 1.12 eV at most, and only a higher one for 25. It found one for 1 of the 2 that had none.", "In 14 random cases with no spin in the narrower cells, VASP's r²SCAN+rVV10 gave the saddles' heights over their two ends within 0.008 eV of this program's on average (1.0% of their mean size), and 0.04 eV at worst."], "search": "The learned potential PET-MAD relaxed 72 starts, and then 48 changes to the lowest. Some were set aside, as it bonded to a spectator (5 starts); it broke up (3 starts). Another learned potential relaxed the lowest again. DFT relaxed 5 of the proposed structures.", "reaction": "BH3(g) → BH3*", "its_energy_eV": {"covered": {"rev-vdW-DF2": -1.47, "r²SCAN+rVV10": -1.63, "optB88-vdW": -1.27, "RPBE": -0.71, "range": "0.92 eV, 72% of their mean size (0.36 eV without RPBE)", "signs": "agree"}, "clean": {"rev-vdW-DF2": -2.69, "r²SCAN+rVV10": -3.05, "optB88-vdW": -2.44, "RPBE": -2.04}}, "rise_from_the_clean_face_eV": {"rev-vdW-DF2": 1.22, "r²SCAN+rVV10": 1.42, "optB88-vdW": 1.17, "RPBE": 1.33, "range": "0.25 eV, 19% of their mean size (0.25 eV without RPBE)", "signs": "agree"}, "in_rev-vdW-DF2": {"bonded": "B to 3 Rh; H to 1 Rh (×2)", "bonded_on_the_clean_face": "B to 3 Rh; H to 1 Rh (×3)", "bonds_to_the_slab_Å": {"B1–Rh(s)": [2.15, 2.17, 2.2], "H3–Rh(s)": [1.67], "H4–Rh(s)": [1.65]}, "own_bonds_Å": {"B1–H2": 1.21, "B1–H3": 1.39, "B1–H4": 1.43}, "bader_charge_e": 0.07, "bader_charges_e": {"B1": 1.03, "H2": -0.49, "H3": -0.26, "H4": -0.2}, "work_function_eV": {"the_layer_alone": 5.65, "with_it": 5.75}, "wavenumbers_cm-1": "299 328 400 470 594 665 724 1105 1312 1721 1789 2494", "to_the_nearest_spectators_Å": ["H3–Cl(l) 2.68", "H4–Cl(l) 2.87", "B1–Cl(l) 3.10"], "structure_Å": "B1 0.00 0.00 1.54; H2 0.30 -0.10 2.71; H3 -1.21 -0.66 1.65; H4 -0.21 1.41 1.62; Rh(s) 1.40 -0.88 0.14; Rh(s) 0.03 1.47 -0.02; Rh(s) -1.29 -0.85 -0.01; Cl(l) -3.45 -2.10 2.01; Cl(l) 2.29 2.78 1.96; Cl(l) 2.24 -2.09 2.01"}, "run_times": ["a search for a fragment's layers with the learned potential PET-MAD (80 atoms): 1,320 s on 16 vCPUs (AMD EPYC).", "anneals by molecular dynamics, and relaxations with a learned potential, and not DFT (71 atoms): 82 s on one shared H100.", "relaxations with a learned potential, and not DFT, 2 runs (71 to 75 atoms): 2 s each on one shared H100.", "rev-vdW-DF2 relaxation of a slab in our DFT code, 9 runs (71 to 75 atoms): 32 to 204 s each on 16 vCPUs (AMD EPYC, Intel Xeon).", "rev-vdW-DF2 single point on a slab in our DFT code, with a search for lower electronic states, 3 runs (71 to 75 atoms): 17 to 668 s each on 16 vCPUs (AMD EPYC, Intel Xeon).", "a search for a fragment's poses with the learned potential PET-MAD (68 atoms): 117 s on 16 vCPUs (AMD EPYC).", "a search for a fragment's poses among spectators with the learned potential PET-MAD (75 atoms): 383 s on 16 vCPUs (Intel Xeon).", "r²SCAN+rVV10 single point on a slab in our DFT code, with a search for lower electronic states, 2 runs (71 to 75 atoms): 145 to 422 s each on 16 vCPUs (AMD EPYC, Intel Xeon).", "optB88-vdW single point on a slab in our DFT code, with a search for lower electronic states, 2 runs (71 to 75 atoms): 63 to 183 s each on 16 vCPUs (AMD EPYC, Intel Xeon).", "RPBE single point on a slab in our DFT code, with a search for lower electronic states, 2 runs (71 to 75 atoms): 42 to 59 s each on 16 vCPUs (AMD EPYC).", "rev-vdW-DF2 force constants of an adsorbate by finite differences in our DFT code (75 atoms): 982 s on 16 vCPUs (Intel Xeon)."]}